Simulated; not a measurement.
{"fragment": "Si2H6", "formula": "Si2H6", "covered_by": "Si*, 12 in the cell, or 8.9 a nm²", "face": "Mo₃Si(110)", "about": "Part of a network of reactions for the thermal atomic layer deposition of Mo3Si on itself. The slab was cut from the crystal at rev-vdW-DF2's lattice (a = 4.891 Å), and is 6.7 Å thick, with its lowest 44% of atoms held and Si outermost. In rev-vdW-DF2 it had the lowest surface energy of 15 endings of 5 low-index faces that aren't polar, each in its smallest cell, at chemical potentials midway between those of the film's equilibria with its two neighbouring solids. In rev-vdW-DF2's tests of this slab with Cl, CO and an adatom, a finer k-mesh than the energies' moved an energy of adsorption by up to 0.008 eV (0.5%), a wider cell (where the site was the same) by 0.005 eV (0.3%), and more held layers by 0.05 eV (3.1%), where the percentages are of those energies' mean size.", "method": "Plane-wave PAW DFT in our DFT code. rev-vdW-DF2 made the structures and vibrations, from starts that learned potentials proposed, and r²SCAN+rVV10, optB88-vdW and RPBE are single points on those structures. optB88-vdW is close kin to rev-vdW-DF2, so their agreement shows little. RPBE has no dispersion, so it binds large fragments too weakly, to the slab and to each other. A star marks what is adsorbed. Energies are electronic, with no zero-point energy unless they say so. PET-MAD ran with D3 dispersion. The slab is Mo48Si24, with its lowest 32 atoms held, in a cell of 1.35 nm² by 25 Å, with a dipole correction. Its k-mesh is 2×2 shifted for structures and 3×3 shifted for energies, which are extrapolated from a Gaussian smearing of 0.2 eV. Each energy had a search for lower electronic states. rev-vdW-DF2's also tested for a magnet, and the other methods have spin only where it found one. In a bond or a structure the slab's atoms are marked (s) and the layer's (l), and z is from the slab's highest atom under the layer alone. Atoms count as bonded within 1.22 times the sum of their covalent radii plus 0.1 Å, and hollows of different stacking aren't told apart. Wavenumbers are with the slab held still, so by the reduced mass the stretch of a bond to one of its atoms is too low, by up to about half where that atom is much the lighter. The layer is held still too, so the stretch of a heavy atom's bond to one of its light atoms can be several times too low. The layer serves as the surface. Its atoms stay near their places in the lowest arrangement found in which all touch the slab, and none of the slab's moves by over about 1.8 Å. Each energy is taken against that layer alone. Whatever the equation names is added to the whole layer. Whether such a layer would form, or last at a process's temperature, isn't tested here.", "the_layer_alone_in_rev-vdW-DF2": {"copies_by_their_bonds": {"Si to 3 Mo and 2 Si": 6, "Si to 2 Mo and 2 Si": 4, "Si to 3 Mo and 1 Si": 2}, "contacts_of_bonding_length_between_copies": {"Si–Si": 9}}, "known_errors": ["Against 9 binding energies of H, O and small molecules on Ru, Rh and Ir, derived from measurements, the mean absolute error was 0.33 eV (29% of the mean size) in rev-vdW-DF2, 0.49 (43%) in r²SCAN+rVV10, 0.33 (29%) in optB88-vdW and 0.29 (25%) in RPBE. In rev-vdW-DF2, all of them were too strong. RPBE's error is mostly that of NH₃ and two alkanes, which it binds too weakly or not at all. In rev-vdW-DF2, 7 differences between them of over 0.2 eV (0.61 on average) were 25% off, and 100% had the right sign. So rev-vdW-DF2 missed our pass mark (0.2 eV and 25%, with differences under 50% off and 85% right in sign). Trends between faces are barely tested. No measured case had a halogen, a precursor or a large ligand, or was on Mo or a compound.", "That check is of clean faces. Among spectators only two values were checked, water's binding among O on Ru and CO's barrier to burning among O on Rh (with 0.44 of a layer, against the measured 0.5), and the mean absolute error was 0.18 eV (20% of the mean size) in rev-vdW-DF2, 0.33 (37%) in r²SCAN+rVV10, 0.18 (21%) in optB88-vdW and 0.27 (30%) in RPBE. These are too few for a pass.", "A lower arrangement may exist. A fragment that is no step's reactant has seldom had such a start.", "Of 161 random states and tops on covered faces, a search twice as long from another seed found one lower by over 0.1 eV for 29 (18%), by 1.12 eV at most, and only a higher one for 25. It found one for 1 of the 2 that had none.", "In 14 random cases with no spin in the narrower cells, VASP's r²SCAN+rVV10 gave the saddles' heights over their two ends within 0.008 eV of this program's on average (1.0% of their mean size), and 0.04 eV at worst."], "search": "The learned potential PET-MAD relaxed 40 starts, and then 16 changes to the lowest. The starts brought the free molecule down onto the layer, so a lower form may lie behind a barrier. Another learned potential relaxed the lowest again, with more starts. DFT relaxed 5 of the proposed structures.", "reaction": "Si2H6(g) → Si2H6*", "its_energy_eV": {"covered": {"rev-vdW-DF2": -0.46, "r²SCAN+rVV10": -0.42, "optB88-vdW": -0.56, "RPBE": 0.22, "range": "0.78 eV, 188% of their mean size (0.14 eV without RPBE)", "signs": "differ, but only by RPBE's"}, "clean": {"rev-vdW-DF2": -1.72, "r²SCAN+rVV10": -1.86, "optB88-vdW": -1.53, "RPBE": -0.82}}, "rise_from_the_clean_face_eV": {"rev-vdW-DF2": 1.26, "r²SCAN+rVV10": 1.44, "optB88-vdW": 0.97, "RPBE": 1.04, "range": "0.47 eV, 40% of their mean size (0.47 eV without RPBE)", "signs": "agree"}, "in_rev-vdW-DF2": {"bonded": "no bond to the slab", "bonded_on_the_clean_face": "Si to 2 Mo and 2 Si; H to 1 Mo; Si to 1 Mo and 1 Si; H to 1 Si", "bonds_to_the_slab_Å": "none, and the nearest contact is 2.97 Å", "own_bonds_Å": {"Si1–H2": 1.5, "Si1–H3": 1.49, "Si1–H4": 1.5, "Si1–Si5": 2.35, "Si5–H6": 1.5, "Si5–H7": 1.49, "Si5–H8": 1.5}, "bader_charge_e": -0.04, "bader_charges_e": {"Si1": 1.93, "H2": -0.66, "H3": -0.64, "H4": -0.65, "Si5": 1.93, "H6": -0.66, "H7": -0.64, "H8": -0.65}, "work_function_eV": {"the_layer_alone": 4.97, "with_it": 4.93}, "wavenumbers_cm-1": "28 41 53 64 78 107 139 362 370 413 592 598 795 877 896 900 911 913 2127 2134 2137 2140 2148 2156", "structure_Å": "Si1 0.00 0.00 3.89; H2 0.94 0.44 2.82; H3 0.69 0.14 5.21; H4 -0.33 -1.44 3.67; Si5 -1.96 1.30 3.89; H6 -2.90 0.86 2.82; H7 -2.65 1.16 5.21; H8 -1.64 2.74 3.67"}, "notes": ["Si2H6* is bound differently on the clean face (Si to 2 Mo and 2 Si; H to 1 Mo; Si to 1 Mo and 1 Si; H to 1 Si), so the two faces' values are of unlike states."], "run_times": ["a search for a fragment's layers with the learned potential PET-MAD (104 atoms): 2,033 s on 16 vCPUs (AMD EPYC).", "anneals by molecular dynamics, and relaxations with a learned potential, and not DFT (84 atoms): 94 s on one shared H100.", "relaxations with a learned potential, and not DFT, 2 runs (84 to 92 atoms): 1 to 14 s each on one shared H100.", "rev-vdW-DF2 relaxation of a slab in our DFT code, 9 runs (84 to 92 atoms): 54 to 263 s each on 16 vCPUs (AMD EPYC, Intel Xeon).", "rev-vdW-DF2 single point on a slab in our DFT code, with a search for lower electronic states, 4 runs (84 to 92 atoms): 22 to 727 s each on 16 vCPUs (AMD EPYC, Intel Xeon).", "a search for a fragment's poses with the learned potential PET-MAD (92 atoms): 186 s on 16 vCPUs (AMD EPYC).", "r²SCAN+rVV10 single point on a slab in our DFT code, with a search for lower electronic states, 2 runs (84 to 92 atoms): 142 to 233 s each on 16 vCPUs (AMD EPYC, Intel Xeon).", "optB88-vdW single point on a slab in our DFT code, with a search for lower electronic states, 2 runs (84 to 92 atoms): 49 to 70 s each on 16 vCPUs (AMD EPYC, Intel Xeon).", "RPBE single point on a slab in our DFT code, with a search for lower electronic states, 2 runs (84 to 92 atoms): 61 to 72 s each on 16 vCPUs (Intel Xeon).", "rev-vdW-DF2 force constants of an adsorbate by finite differences in our DFT code, 2 runs (92 atoms): 286 to 572 s each on 16 vCPUs (AMD EPYC, Intel Xeon)."]}